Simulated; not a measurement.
{"formula": "Cs2NaYbI6", "space_group": "Fm-3m", "property": "band gap", "method": {"name": "HSE06, without phonons or spin–orbit coupling", "program": "dft", "known_error": "We have no test on such magnets, and in our tests on 44 magnetic insulators of 3d metals HSE06 missed the measured gap by 0.7 eV on average."}, "notes": ["The least direct gap is taken within one spin.", "Spin–orbit coupling, which is left out, may narrow this gap.", "In our tests on 207 iodides, it took 0.2 eV off the gap in the median, and up to 0.5.", "HSE06 with spin–orbit coupling isn't set up here for magnets.", "The remaining notes are on the crystal's structure and ground state.", "r²SCAN binds trivalent Yb too weakly, by about 0.6 eV for each Yb atom beyond its usual error, and divalent YbCl₂ by 0.4, in our tests against measurement. It also puts Yb's filled 4f levels too high, which narrows the gap of a compound of divalent Yb or closes it.", "r²SCAN+rVV10 can give a metal moments that are too large, or that the real one lacks, and can choose the wrong order."], "caution": "The crystal's structure or ground state is in some doubt; see the notes after the results.", "values": {"band_gap_eV": 1.4, "gap_type": "indirect", "valence_top_at": "Γ", "conduction_bottom_at": "L", "least_direct_gap_eV": 1.46, "least_direct_gap_at": "X", "band_gap_with_spin_orbit_eV": null, "sizes_of_the_largest_moments_within_atomic_spheres_μB": {"Yb": 0.96}}, "structure": {"cell": {"a": 12.057}, "sites": [["Cs", "8c", 0.25, 0.25, 0.25], ["Na", "4a", 0, 0, 0], ["Yb", "4b", 0.5, 0.5, 0.5], ["I", "24e", 0.2532, 0, 0]], "relaxed_in": "r²SCAN+rVV10", "starting_structure": "a guess, made by putting other elements into another crystal's structure, and relaxing or resizing it with learned potentials"}, "ground_state": {"method": "r²SCAN+rVV10", "program": "dft", "energy_above_hull_meV_per_atom": 15, "band_gap_eV": 0.0, "band_gap_with_spin_orbit_eV": 0.0, "magnetic_order": "ferromagnetic", "kind_of_order_is_decided_in_this_method": false}, "notes_on_the_results": {"notes": ["Both edges belong to the minority spin.", "The structure was relaxed as a metal's, since r²SCAN+rVV10 leaves it no gap.", "The remaining notes are on the crystal's structure and ground state.", "The magnetic order is undecided, since the lowest states are too close to rank with confidence. The spins lie 8.5 Å or more apart and hardly couple, so they would be paramagnetic at all but the lowest temperatures.", "A distortion to a lower symmetry strains the crystal by up to 1.2%, which is averaged out in the structure that is given.", "With an open 4f shell on Yb, the crystal may really have a gap: in our tests r²SCAN left none in NaYbS₂, to which HSE06 gave 2.2 eV."]}, "run_times": {"this_property": ["HSE06 single point with band energies, 2 runs (10 atoms, 50 k-points, spin-polarised): 11 min (bands at 2 k-points) and 14 min (bands at 6 k-points) on 16 vCPUs (Intel Xeon)."]}}